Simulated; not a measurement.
{"formula": "CaSn(SO4)2", "space_group": "P-3m1", "property": "band gap", "method": {"name": "HSE06, without phonons or spin–orbit coupling, but for the values that name the coupling", "program": "dft", "known_error": "In our tests on crystals other than halides to which it gave 4 to 6 eV, HSE06 missed 14 measured band gaps by 0.4 eV on average, nearly always too narrow, and 28 edges of absorption by as much, either way."}, "notes": ["The change that spin–orbit coupling makes to the gap is from HSE06 made self-consistent with it."], "structure": {"cell": {"a": 5.252, "c": 7.446}, "sites": [["Ca", "1a", 0, 0, 0], ["Sn", "1b", 0, 0, 0.5], ["S", "2d", "1/3", "2/3", 0.1841], ["O", "2d", "1/3", "2/3", 0.9878], ["O", "6i", 0.1792, 0.8208, 0.2511]], "relaxed_in": "r²SCAN", "starting_structure": "a calculated one from the Alexandria database"}, "values": {"band_gap_eV": 4.82, "gap_type": "indirect", "valence_top_at": "H", "conduction_bottom_at": "M", "least_direct_gap_eV": 4.86, "least_direct_gap_at": "M", "band_gap_with_spin_orbit_eV": 4.78, "least_direct_gap_with_spin_orbit_eV": 4.82}, "ground_state": {"method": "r²SCAN", "program": "dft", "energy_above_hull_meV_per_atom": 130, "band_gap_eV": 3.93, "band_gap_with_spin_orbit_eV": 3.88, "magnetic_order": "none"}, "run_times": {"this_property": ["HSE06 single point with band energies, 2 runs (12 atoms, 36 k-points): 10 s (bands at 1 k-point) and 13 s (bands at 2 k-points) on 16 vCPUs (AMD EPYC).", "HSE06+SOC single point with band energies (12 atoms, 36 k-points, bands at 1 k-point): 37 s on 16 vCPUs (AMD EPYC).", "Together these used 16 vCPU-minutes."]}}